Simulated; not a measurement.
{"case": "Be in place of Al or Ga at the interface of AlN on GaN(0001)", "method": "The results below are calculated by density functional theory, and not measured. Each follows the name of its functional. The learned potential PET-MAD relaxed 72 starting structures. From its lowest and displacements of the best, r²SCAN in our DFT code (PAW, 500 eV, Gaussian smearing of 0.1 eV) relaxed 18 to 0.02 eV/Å on a shifted 4×4 k-mesh, and gave the listed sites' values on 10×10. The cell keeps the clean superlattice's size. HSE06, also in our DFT code, ran on the whole cell at r²SCAN's structures. Its value is its difference from r²SCAN on 4×4, added to r²SCAN's. Taking that on 3×3 instead moves the energies and shifts that are given by up to 0.01 eV. For 3 of HSE06's sites our DFT code warned that a state with a gap or unpaired electrons might lie lower, which wasn't pursued. Band edges are the bulk crystal's in the same functional, placed in the cell by the potential at its atoms. A site has spin only where a moment is given, but HSE06 also allows it on the others that have no wide gap. Nothing has spin–orbit coupling.", "check_against_measurements": "Eight partition energies, of B, P and As between Si or Ge and SiGe and of Be and Zn at junctions on GaAs and InP, were compared with values worked out from measured concentrations, after scaling to the measured alloy where that differed. r²SCAN had the preferred side right in all eight and missed them by 0.05 eV (root mean square), and HSE06 by 0.07 eV, against 0.12 eV for guessing no preference. Arsenic was tested only against Ge, and the values on Si are means over two ordered alloys, of which that with 25% Ge gave P no preference. No measurement tested the segregation energies to the interface itself, the shifts, the offsets, any interstitial, any other dopant or host, or any other sort of junction.", "numerical_checks": "In 13 cases at such junctions, r²SCAN single points in VASP came within 0.02 eV of our DFT code's for one segregation energy each and any shift, and a finer k-mesh moved those by up to 0.02 eV. A longer search found no lower site for that energy. In eight more, with Li, Na, Cu, Br, Tl, Pb, Sc and Cd, r²SCAN in VASP came within 0.03 eV.", "limits": "This is one ordered interface at 0 K, with one dopant atom in each cell. It has no steps, dislocations, vacancies, clusters or second phases, which can dominate a real sample, and nothing tests whether so much of the dopant would dissolve.", "interface": "Calculated figures here are r²SCAN's, unless another method is named. The cell is a coherent (0001) superlattice of 23 Å of GaN and 22 Å of AlN, in the wurtzite structure, at r²SCAN's lattice constant of GaN (a = 3.183 Å). The AlN is stretched by 2.4% in the plane. The two interfaces have opposite polarisation charges, and the doped one, in the cell's middle, has the AlN on the Ga-polar face. In the clean cell no carriers screen those charges, so an electron's energy changes by −0.52 eV/nm upwards through the GaN and by +0.58 through the AlN. These fields depend on the layers' thicknesses, and a dopant's carriers can screen them. The atoms and the period were relaxed in r²SCAN from the ideal lattice's sites. No intermixed or stepped interface was tried, and there are no dislocations.", "definitions": "The segregation energy is that of the cell with Be on the lowest site found at the interface, less that with it on the lowest found in one side's interior, both in place of Al or Ga. It is negative where the dopant prefers the interface, which reaches from about 3.8 Å under the boundary to 2.5 Å over it. The boundary is the height at which GaN, below, meets AlN. The energies in sites count from that lowest site at the interface. Every cell is neutral and has one dopant, so in an interior too the dopants form a sheet. Its carriers can pass to the other side, 1 to 2 nm away, so that reference isn't a bulk crystal's at a set Fermi level. The shift is the rise that the dopant gives to the bands of AlN against those of GaN, from the electrostatic potential at each side's deep atoms, followed along its slope to the boundary. Only one of the cell's two interfaces is doped. An offset is the edge of AlN less that of GaN. Sites that replace different atoms are compared at the chemical potentials that the crystals GaN and AlN set. It wasn't tried in place of N or as an interstitial, where it may lie lower.", "warnings": ["There is no value at a lower density, so how far the results are from a lone dopant's is untested.", "Some of these results are doubtful; see the notes after them."], "dopant_density_in_1e14_per_cm2": 2.85, "segregation_energy_eV": {"from the interior of GaN": {"r2SCAN": -0.04, "HSE06": -0.04}, "from the interior of AlN": {"r2SCAN": -0.43, "HSE06": -0.03}}, "band_offset_shift_eV": {"r2SCAN": null, "HSE06": null}, "lowest_site_at_the_interface": {"relaxed_in": "r2SCAN", "place": "the third atomic layer of GaN", "sort": "in place of Ga", "height_over_the_boundary_A": -3.5, "neighbours": "4 N at 1.79 to 1.87 Å", "replaces_atom": 61}, "partition_energy_eV": {"inside AlN less inside GaN": {"r2SCAN": 0.39, "HSE06": -0.01}}, "band_offsets_eV": {"r2SCAN": {"clean": {"valence": -0.5, "conduction": 1.51}}, "HSE06": {"clean": {"valence": -0.48, "conduction": 1.39}}}, "sites": [{"relaxed_in": "r2SCAN", "place": "the interior of GaN", "sort": "in place of Ga", "height_over_the_boundary_A": -11.3, "neighbours": "4 N at 1.79 to 1.87 Å", "replaces_atom": 37, "counts_as_the_interface": false, "energy_eV": {"r2SCAN": 0.04, "HSE06": 0.04}}, {"relaxed_in": "r2SCAN", "place": "the fifth atomic layer of GaN", "sort": "in place of Ga", "height_over_the_boundary_A": -6.1, "neighbours": "4 N at 1.79 to 1.86 Å", "replaces_atom": 53, "counts_as_the_interface": false, "energy_eV": {"r2SCAN": 0.01}}, {"relaxed_in": "r2SCAN", "place": "the third atomic layer of GaN", "sort": "in place of Ga", "height_over_the_boundary_A": -3.5, "neighbours": "4 N at 1.79 to 1.87 Å", "replaces_atom": 61, "counts_as_the_interface": true, "energy_eV": {"r2SCAN": 0.0, "HSE06": 0.0}, "band_offset_shift_eV": {"r2SCAN": null, "HSE06": null}}, {"relaxed_in": "r2SCAN", "place": "the first atomic layer of GaN", "sort": "in place of Ga", "height_over_the_boundary_A": -0.9, "neighbours": "4 N at 1.80 to 1.86 Å", "replaces_atom": 69, "counts_as_the_interface": true, "energy_eV": {"r2SCAN": 0.02, "HSE06": 0.03}, "band_offset_shift_eV": {"r2SCAN": null, "HSE06": null}}, {"relaxed_in": "r2SCAN", "place": "the second atomic layer of AlN", "sort": "in place of Al", "height_over_the_boundary_A": 1.6, "neighbours": "4 N at 1.79 to 1.90 Å", "replaces_atom": 77, "counts_as_the_interface": true, "energy_eV": {"r2SCAN": 0.21}, "band_offset_shift_eV": {"r2SCAN": null}}, {"relaxed_in": "r2SCAN", "place": "the interior of AlN", "sort": "in place of Al", "height_over_the_boundary_A": 11.1, "neighbours": "3 N at 1.80 Å", "replaces_atom": 109, "moment_muB": {"r2SCAN": 1.0}, "counts_as_the_interface": false, "energy_eV": {"r2SCAN": 0.43, "HSE06": 0.03}}], "change_in_an_electrons_potential_energy": {"about": "In r²SCAN, with the dopant on that lowest site: the median over the other atoms in slices of 4 Å, against the deep atoms of GaN.", "height_over_the_boundary_A": [-22, -18, -14, -10, -6, -2, 2, 5, 10, 14, 18, 21], "eV": [-0.28, -0.28, -0.15, 0.07, 0.45, 0.66, 0.63, 0.46, 0.28, 0.12, -0.06, -0.17]}, "why_null": ["For r²SCAN's shift, HSE06's shift and a shift in sites: the doped cell has a partly filled band or bent bands, so that the shift depends on where it's read."], "structures": {"about": "Cartesian positions in Å, both relaxed in r²SCAN. The doped one has the lowest site at the interface, and began from PET-MAD's relaxed structure. Atoms count from 1.", "cell": [[6.3656, 0.0, 0.0], [-3.1828, 5.5127, 0.0], [0.0, 0.0, 45.472]], "boundary_z": 23.05, "clean": ["N 0.000 1.838 0.713", "N -1.592 4.595 0.713", "N 3.182 1.838 0.712", "N 1.591 4.595 0.713", "Ga 1.591 0.920 1.349", "Ga -0.001 3.676 1.349", "Ga 4.774 0.920 1.349", "Ga 3.182 3.676 1.349", "N 1.591 0.919 3.311", "N -0.001 3.676 3.312", "N 4.774 0.919 3.312", "N 3.182 3.676 3.312", "Ga -0.001 1.838 3.937", "Ga -1.592 4.595 3.937", "Ga 3.182 1.838 3.937", "Ga 1.591 4.594 3.937", "N -0.001 1.838 5.900", "N -1.592 4.594 5.900", "N 3.182 1.838 5.900", "N 1.591 4.594 5.900", "Ga 1.591 0.919 6.526", "Ga -0.001 3.676 6.526", "Ga 4.774 0.919 6.526", "Ga 3.182 3.676 6.526", "N 1.591 0.919 8.490", "N -0.001 3.676 8.490", "N 4.774 0.919 8.490", "N 3.182 3.676 8.490", "Ga -0.001 1.838 9.115", "Ga -1.592 4.594 9.115", "Ga 3.182 1.838 9.115", "Ga 1.591 4.594 9.115", "N -0.001 1.838 11.079", "N -1.592 4.594 11.079", "N 3.182 1.838 11.079", "N 1.591 4.594 11.079", "Ga 1.591 0.919 11.705", "Ga -0.001 3.676 11.705", "Ga 4.773 0.919 11.705", "Ga 3.182 3.676 11.705", "N 1.590 0.919 13.668", "N -0.001 3.676 13.668", "N 4.773 0.919 13.668", "N 3.182 3.676 13.668", "Ga -0.001 1.838 14.294", "Ga -1.593 4.594 14.294", "Ga 3.182 1.838 14.294", "Ga 1.590 4.594 14.294", "N -0.001 1.838 16.258", "N -1.593 4.594 16.258", "N 3.182 1.838 16.258", "N 1.590 4.594 16.258", "Ga 1.590 0.919 16.884", "Ga -0.001 3.675 16.884", "Ga 4.773 0.919 16.884", "Ga 3.181 3.675 16.884", "N 1.590 0.919 18.848", "N -0.001 3.675 18.848", "N 4.773 0.919 18.848", "N 3.181 3.675 18.848", "Ga -0.001 1.838 19.473", "Ga -1.593 4.594 19.473", "Ga 3.181 1.837 19.473", "Ga 1.590 4.594 19.473", "N -0.001 1.837 21.437", "N -1.593 4.594 21.437", "N 3.181 1.837 21.437", "N 1.590 4.594 21.437", "Ga 1.590 0.919 22.066", "Ga -0.001 3.675 22.065", "Ga 4.773 0.918 22.066", "Ga 3.181 3.675 22.066", "N 1.590 0.918 24.035", "N -0.002 3.675 24.034", "N 4.773 0.918 24.034", "N 3.181 3.675 24.034", "Al -0.002 1.837 24.591", "Al -1.593 4.594 24.591", "Al 3.181 1.837 24.591", "Al 1.590 4.594 24.591", "N -0.001 1.837 26.488", "N -1.593 4.593 26.489", "N 3.181 1.837 26.489", "N 1.590 4.593 26.488", "Al 1.590 0.918 27.055", "Al -0.001 3.675 27.055", "Al 4.773 0.918 27.055", "Al 3.182 3.675 27.055", "N 1.590 0.918 28.951", "N -0.001 3.675 28.951", "N 4.773 0.918 28.951", "N 3.182 3.675 28.951", "Al -0.001 1.837 29.517", "Al -1.592 4.594 29.517", "Al 3.182 1.837 29.517", "Al 1.590 4.594 29.517", "N -0.001 1.837 31.413", "N -1.592 4.594 31.413", "N 3.182 1.837 31.413", "N 1.590 4.594 31.413", "Al 1.591 0.919 31.979", "Al -0.001 3.675 31.979", "Al 4.773 0.919 31.979", "Al 3.182 3.675 31.978", "N 1.591 0.919 33.874", "N -0.001 3.675 33.874", "N 4.774 0.919 33.874", "N 3.182 3.675 33.874", "Al -0.001 1.838 34.440", "Al -1.592 4.594 34.440", "Al 3.182 1.838 34.440", "Al 1.591 4.594 34.440", "N -0.001 1.838 36.336", "N -1.592 4.594 36.336", "N 3.182 1.838 36.336", "N 1.591 4.594 36.336", "Al 1.591 0.919 36.902", "Al -0.001 3.676 36.902", "Al 4.774 0.919 36.902", "Al 3.182 3.676 36.902", "N 1.591 0.920 38.798", "N -0.001 3.676 38.798", "N 4.774 0.919 38.798", "N 3.182 3.676 38.798", "Al -0.001 1.838 39.364", "Al -1.592 4.595 39.364", "Al 3.182 1.838 39.364", "Al 1.591 4.595 39.364", "N -0.001 1.838 41.260", "N -1.592 4.595 41.260", "N 3.182 1.838 41.260", "N 1.591 4.595 41.260", "Al 1.591 0.919 41.826", "Al -0.001 3.676 41.826", "Al 4.774 0.919 41.826", "Al 3.182 3.676 41.826", "N 1.591 0.920 43.722", "N -0.001 3.676 43.722", "N 4.774 0.920 43.722", "N 3.182 3.676 43.722", "Al 0.000 1.838 44.286", "Al -1.592 4.595 44.286", "Al 3.182 1.838 44.286", "Al 1.591 4.595 44.287"], "doped": ["N -0.002 1.838 0.718", "N -1.593 4.594 0.718", "N 3.181 1.838 0.718", "N 1.589 4.594 0.718", "Ga 1.589 0.919 1.354", "Ga -0.003 3.676 1.354", "Ga 4.771 0.919 1.354", "Ga 3.180 3.676 1.354", "N 1.590 0.919 3.322", "N -0.002 3.675 3.322", "N 4.773 0.919 3.322", "N 3.181 3.675 3.322", "Ga -0.001 1.837 3.955", "Ga -1.592 4.593 3.955", "Ga 3.182 1.837 3.955", "Ga 1.591 4.593 3.955", "N -0.002 1.837 5.917", "N -1.593 4.594 5.917", "N 3.181 1.837 5.917", "N 1.590 4.594 5.917", "Ga 1.589 0.919 6.555", "Ga -0.002 3.675 6.555", "Ga 4.772 0.919 6.555", "Ga 3.180 3.675 6.555", "N 1.590 0.918 8.514", "N -0.002 3.675 8.514", "N 4.773 0.918 8.514", "N 3.181 3.675 8.513", "Ga -0.001 1.837 9.155", "Ga -1.593 4.593 9.155", "Ga 3.182 1.838 9.155", "Ga 1.591 4.593 9.155", "N -0.001 1.837 11.111", "N -1.594 4.593 11.111", "N 3.181 1.838 11.111", "N 1.591 4.593 11.111", "Ga 1.591 0.918 11.755", "Ga -0.002 3.676 11.754", "Ga 4.772 0.918 11.755", "Ga 3.181 3.675 11.761", "N 1.592 0.918 13.706", "N -0.001 3.677 13.706", "N 4.771 0.918 13.706", "N 3.181 3.675 13.717", "Ga -0.001 1.837 14.350", "Ga -1.589 4.596 14.363", "Ga 3.182 1.833 14.363", "Ga 1.586 4.596 14.363", "N -0.001 1.837 16.286", "N -1.586 4.597 16.313", "N 3.182 1.830 16.314", "N 1.584 4.597 16.314", "Ga 1.573 0.928 16.990", "Ga 0.000 3.654 16.991", "Ga 4.791 0.928 16.990", "Ga 3.182 3.675 16.938", "N 1.519 0.960 18.925", "N -0.002 3.590 18.926", "N 4.846 0.961 18.926", "N 3.181 3.675 18.877", "Be -0.007 1.841 19.546", "Ga -1.585 4.600 19.502", "Ga 3.180 1.828 19.502", "Ga 1.579 4.601 19.501", "N -0.002 1.838 21.337", "N -1.594 4.594 21.455", "N 3.181 1.839 21.455", "N 1.591 4.594 21.455", "Ga 1.563 0.935 22.033", "Ga -0.001 3.644 22.033", "Ga 4.801 0.935 22.034", "Ga 3.182 3.675 22.071", "N 1.585 0.922 24.022", "N -0.001 3.670 24.022", "N 4.777 0.922 24.023", "N 3.181 3.675 24.038", "Al -0.001 1.838 24.580", "Al -1.589 4.596 24.570", "Al 3.181 1.834 24.570", "Al 1.587 4.596 24.570", "N -0.001 1.838 26.485", "N -1.591 4.595 26.479", "N 3.181 1.836 26.479", "N 1.589 4.595 26.479", "Al 1.591 0.919 27.039", "Al -0.001 3.676 27.039", "Al 4.772 0.919 27.039", "Al 3.181 3.676 27.034", "N 1.590 0.919 28.945", "N -0.001 3.676 28.945", "N 4.773 0.919 28.944", "N 3.181 3.676 28.942", "Al -0.001 1.838 29.501", "Al -1.593 4.594 29.502", "Al 3.182 1.839 29.501", "Al 1.590 4.595 29.502", "N -0.001 1.838 31.407", "N -1.593 4.594 31.407", "N 3.181 1.839 31.407", "N 1.590 4.594 31.407", "Al 1.590 0.919 31.965", "Al -0.001 3.676 31.965", "Al 4.773 0.920 31.965", "Al 3.181 3.676 31.966", "N 1.590 0.919 33.870", "N -0.001 3.676 33.870", "N 4.773 0.919 33.870", "N 3.181 3.676 33.871", "Al -0.001 1.838 34.428", "Al -1.593 4.595 34.429", "Al 3.181 1.838 34.429", "Al 1.590 4.595 34.429", "N -0.001 1.838 36.334", "N -1.593 4.595 36.334", "N 3.181 1.838 36.334", "N 1.590 4.595 36.334", "Al 1.590 0.919 36.892", "Al -0.001 3.676 36.892", "Al 4.773 0.919 36.892", "Al 3.181 3.676 36.892", "N 1.590 0.919 38.798", "N -0.002 3.676 38.798", "N 4.773 0.919 38.798", "N 3.181 3.676 38.797", "Al -0.002 1.838 39.356", "Al -1.593 4.594 39.356", "Al 3.181 1.838 39.356", "Al 1.590 4.594 39.356", "N -0.002 1.838 41.261", "N -1.593 4.594 41.261", "N 3.181 1.838 41.261", "N 1.590 4.594 41.261", "Al 1.590 0.919 41.820", "Al -0.002 3.675 41.820", "Al 4.773 0.919 41.820", "Al 3.181 3.675 41.820", "N 1.590 0.919 43.725", "N -0.002 3.675 43.725", "N 4.773 0.919 43.725", "N 3.181 3.675 43.725", "Al -0.002 1.838 44.282", "Al -1.593 4.594 44.282", "Al 3.181 1.838 44.282", "Al 1.590 4.594 44.282"]}, "notes_on_the_results": {"warnings": ["The clean cell has a built-in field, so its band edges are followed to the boundary, and in r²SCAN its offsets change by 0.11 eV for each Å by which that is placed differently.", "The cell's built-in field acts on any carriers that the dopant frees, so its values depend on the layers' thickness."]}, "run_times": ["r²SCAN relaxation in our DFT code, 20 runs (144 atoms): 68 to 943 s each on 16 vCPUs (AMD EPYC).", "search of the dopant's sites with the learned potential PET-MAD (144 atoms): 156 s on 16 vCPUs (Intel Xeon).", "r²SCAN single point in our DFT code, 21 runs (4 to 144 atoms): 5 to 787 s each on 16 vCPUs (AMD EPYC, Intel Xeon).", "r²SCAN single point in our DFT code (144 atoms): 457 s on 32 vCPUs (AMD EPYC).", "HSE06 single point in our DFT code, 4 runs (4 to 144 atoms): 8 to 205 s each on 16 vCPUs (AMD EPYC).", "HSE06 single point in our DFT code, 8 runs (144 atoms): 122 to 885 s each on 32 vCPUs (AMD EPYC).", "r²SCAN band edges of a bulk crystal in our DFT code, 4 runs (4 atoms): 4 to 8 s each on 16 vCPUs (AMD EPYC).", "HSE06 band edges of a bulk crystal in our DFT code, 2 runs (4 atoms): 8 to 10 s each on 16 vCPUs (AMD EPYC)."]}